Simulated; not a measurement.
{"formula": "CaGa2O4", "space_group": "Pna2_1", "property": "vacancy", "of": {"defect": "O vacancy", "site": ["O", "4a", 0.0314, 0.4764, 0.6081], "charge": 0}, "method": {"name": "r²SCAN supercell, relaxed in a fixed cell", "program": "dft", "known_error": "In 25 pure metals the vacancy's energy was 0.3 eV from the measured one on average and up to 1.1 eV off, and O's in twelve oxides 0.8 eV and up to 1.9; no alloy or metallic compound was checked, and of magnetic compounds only two oxides, whose O vacancies were 0.3 and 0.9 eV too high."}, "notes": ["It is in a supercell of 112 atoms that repeats every 12.0 Å.", "In the compound the chemical potential of O is at most its element's, and wherever it is lower, the vacancy costs less by as much.", "Only the neutral defect was calculated, though in a crystal with a gap a charged one may cost less.", "An element's sites are numbered in the order in which the structure lists them.", "The remaining notes are on the crystal's structure and ground state.", "The gap in r²SCAN is typically 20 to 30% too narrow, by our tests."], "values": {"formation_energy_with_its_atom_put_in_its_element_eV": 3.99, "the_same_with_no_atom_moved_eV": 4.99, "element_as": "O₂ molecules", "change_of_net_moment_muB": 0.0}, "structure": {"cell": {"a": 10.329, "b": 7.727, "c": 9.133}, "sites": [["Ca", "4a", 0.1144, 0.0027, 0], ["Ca", "4a", 0.1796, 0.4933, 0.0482], ["Ga", "4a", 0.094, 0.6853, 0.6717], ["Ga", "4a", 0.1166, 0.2838, 0.6729], ["Ga", "4a", 0.129, 0.6917, 0.3448], ["Ga", "4a", 0.1517, 0.2399, 0.3458], ["O", "4a", 0.0314, 0.4764, 0.6081], ["O", "4a", 0.0423, 0.2404, 0.8529], ["O", "4a", 0.047, 0.1729, 0.1944], ["O", "4a", 0.0921, 0.1338, 0.5157], ["O", "4a", 0.1798, 0.6578, 0.8443], ["O", "4a", 0.1974, 0.4706, 0.3193], ["O", "4a", 0.2058, 0.7455, 0.5223], ["O", "4a", 0.2037, 0.7946, 0.1789]], "relaxed_in": "r²SCAN", "starting_structure": "a measured one from the Crystallography Open Database"}, "ground_state": {"method": "r²SCAN", "program": "dft", "energy_above_hull_meV_per_atom": 0, "magnetic_order": "none"}, "notes_on_the_results": {"notes": ["Of the sites that DFT relaxed, the cheapest is O1.", "Relaxing moves the nearest atoms: 2 Ga by 0.27 Å inwards on average. The distances that shorten by 0.4 Å or more, to under 3.6 Å, are 1 Ga–Ga from 3.11 to 2.46 Å and 1 Ca–O from 3.13 to 2.72 Å.", "The crystal's gap in r²SCAN is 3.77 eV, and the vacancy leaves 2.0 electrons in it, about 1.1 eV above the valence band.", "A learned potential (PET-OMat) gave DFT its first guesses, and found no other low minimum by pushing the atoms around this vacancy. From the undistorted crystal, DFT reached the same energy. Also relaxed: O3, 0.20 eV higher (its largest move is Ca's 0.33 Å, its shortest new contact is Ga–Ga at 2.52 Å and its highest filled level lies about 1.0 eV above the valence band); O5, 0.27 eV higher (its largest move is Ga's 0.31 Å, its shortest new contact is Ga–Ga at 2.51 Å and its highest filled level lies about 1.0 eV above the valence band); O6, 0.31 eV higher (its largest move is O's 0.56 Å, its shortest new contact is Ga–Ga at 2.62 Å and its highest filled level lies about 1.1 eV above the valence band); O2, 0.39 eV higher; O4, 0.49 eV higher; O7, 0.53 eV higher; O8, 0.53 eV higher."]}, "run_times": {"this_property": ["The learned potential PET-OMat, relaxations of a supercell with a vacancy (111 atoms, 8 defect positions): 2.8 min on 16 vCPUs (AMD EPYC).", "r²SCAN relaxation in a fixed cell, 14 runs (4 k-points): from 35 s (111 atoms, 5 steps) to 55 s (111 atoms, 6 steps) on 16 vCPUs (AMD EPYC), summing to 11 min.", "r²SCAN single point, 36 runs: from 24 s (111 atoms, 4 k-points) to 1.7 min (111 atoms, 16 k-points) on 16 vCPUs (AMD EPYC), summing to 27 min.", "r²SCAN single point (56 atoms, 8 k-points): 35 s on 4 vCPUs (AMD EPYC).", "Together these used 11 vCPU-hours.", "Its runs, timed or not, include those on the perfect crystal, but not any shared ones behind its element's energy."]}}